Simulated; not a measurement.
{"formula": "Ti3Ni4Ga", "space_group": "P4/mmm", "property": "electric field gradients and quadrupole couplings", "method": {"name": "r²SCAN", "program": "our DFT code", "known_error": "In our tests on 74 crystals, 83 quadrupole couplings of various elements lay typically 10% from the measured ones, and within 25% four times in five, though small ones can be far off."}, "notes": ["The gradients are for atoms at rest. Vzz is the tensor's principal value of largest size. A coupling is the size of eQVzz/h, for the isotope's tabulated quadrupole moment Q (Stone, IAEA, INDC(NDS)-0833, 2021). A site's number counts its element's sites in the structure's order.", "The gradient at Ni is less sure than the known error says. In our repeats of gradients over 0.3 × 10²¹ V/m² that passed our other checks, our DFT code's and VASP's sizes differed by over a quarter at 17 of 48 sites of Ni and 12 of 44 of Ir, against 4% of all others."], "caution": "Some of these results are doubtful; see the notes after them.", "structure": {"cell": {"a": 4.209, "c": 5.863}, "sites": [["Ti", "1a", 0, 0, 0], ["Ti", "1b", 0, 0, 0.5], ["Ti", "1c", 0.5, 0.5, 0], ["Ni", "4i", 0, 0.5, 0.2435], ["Ga", "1d", 0.5, 0.5, 0.5]], "relaxed_in": "r²SCAN", "starting_structure": "a calculated one from the Alexandria database"}, "values": {"sites": {"Ti1": {"Vzz_1e21_V_per_m2": -0.25, "asymmetry": 0.0, "isotope": "49Ti", "quadrupole_coupling_size_MHz": 1.49, "highest_NQR_line_MHz": 0.32}, "Ti2": {"Vzz_1e21_V_per_m2": -3.0, "asymmetry": 0.0, "isotope": "49Ti", "quadrupole_coupling_size_MHz": 17.9, "highest_NQR_line_MHz": 3.84}, "Ti3": {"Vzz_1e21_V_per_m2": 2.96, "asymmetry": 0.0, "isotope": "49Ti", "quadrupole_coupling_size_MHz": 17.7, "highest_NQR_line_MHz": 3.78}, "Ni": {"Vzz_1e21_V_per_m2": -1.22, "asymmetry": 0.83, "isotope": "61Ni", "quadrupole_coupling_size_MHz": 4.79, "highest_NQR_line_MHz": 2.66}, "Ga": {"Vzz_1e21_V_per_m2": 0.62, "asymmetry": 0.0, "Vzz_axis": "along c", "isotope": "69Ga", "quadrupole_coupling_size_MHz": 2.55, "highest_NQR_line_MHz": 1.28}}}, "ground_state": {"method": "r²SCAN", "program": "our DFT code", "energy_above_hull_meV_per_atom": 85, "magnetic_order": "none"}, "notes_on_the_results": {"notes": ["By Löwdin's projections, Ga's p orbital along the axis of Vzz holds 0.96 electrons, and the two across it 1.00 each on average. These counts move charge from anions to cations, so they compare only between sites with like neighbours, and to about 0.03 electron. In our tests an imbalance of under 0.2 electron followed the gradient poorly.", "At Ti1, Ti2, Ti3 and Ni, a coarser mesh of k-points may change the gradient by up to a quarter, or by 0.04 × 10²¹ V/m² where it is small.", "Where the asymmetry is near 1, Vzz's sign and axis say little."]}, "run_times": {"this_property": ["Our DFT code, r²SCAN single point with electric field gradients (8 atoms, 3,872 k-points): 18 s on 16 vCPUs (AMD EPYC).", "Our DFT code, r²SCAN single point with electric field gradients (8 atoms, 1,792 k-points): 32 s on 4 vCPUs (AMD EPYC).", "Our DFT code, r²SCAN single point (8 atoms, 864 k-points): 25 s on 4 vCPUs (AMD EPYC).", "Together these used 8.6 vCPU-minutes."]}}